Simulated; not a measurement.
{"formula": "Mn3VO8", "space_group": "Cmc2_1", "property": "altermagnetism and spin splitting", "method": {"name": "r²SCAN+U (U = 1.7 eV on Mn and 1 eV on V)", "program": "dft", "known_error": "Its classing of a given order agreed with a second analysis for all 137 antiferromagnets in our tests, so it is as sure as the calculated order and structure."}, "notes": ["The remaining notes are on the crystal's structure and ground state.", "In our tests on oxides, the gap in r²SCAN with a U missed measured ones by 0.5 eV on average, and was about as often too wide as too narrow.", "r²SCAN+U can choose the wrong magnetic order, or give one to a crystal that really has none.", "With a U, an order of the d orbitals can distort a crystal far more than it really does."], "caution": "The crystal's structure or ground state is in some doubt; see the notes after the results.", "values": {"is_altermagnet": false, "largest_spin_moment_within_a_sphere_μB": 2.67, "best_other_order_less_best_altermagnet_meV_per_magnetic_atom": -8.5}, "structure": {"cell": {"a": 5.672, "b": 9.836, "c": 8.81}, "sites": [["Mn", "4a", 0, 0.1667, 0], ["Mn", "8b", 0.2478, 0.4148, 0.0019], ["V", "4a", 0, 0.3347, 0.7199], ["O", "4a", 0, 0.0015, 0.3967], ["O", "4a", 0, 0.169, 0.6137], ["O", "4a", 0, 0.3316, 0.1114], ["O", "4a", 0, 0.4789, 0.8781], ["O", "8b", 0.2192, 0.26, 0.8765], ["O", "8b", 0.2481, 0.4169, 0.6141]], "relaxed_in": "r²SCAN+U (U = 1.7 eV on Mn and 1 eV on V)", "starting_structure": "a calculated one from the Materials Project"}, "ground_state": {"method": "r²SCAN+U", "program": "dft", "energy_above_hull_meV_per_atom": 75, "magnetic_order": "antiferromagnetic"}, "notes_on_the_results": {"notes": ["In the calculated order, spins are parallel out to 2.82 Å, and opposed in all of the Mn1–Mn2 pairs at 2.86 Å and in none of the Mn2–Mn2 pairs at 2.86 Å. An element's sites are numbered as they come in the structure. The real crystal's pattern can be another.", "It isn't an altermagnet, since a translation takes one spin's atoms to the other's, which makes the two spins' bands the same at every k-point. Of the orders that were searched, the best altermagnet lies 8.5 meV per Mn or V atom higher. That compares the best order of each sort on the structure and k-points of the search's rougher runs, and so leaves out what each gains by relaxing.", "The remaining notes are on the crystal's structure and ground state.", "The crystal's structure is within 0.1 Å of space group P6_3mc.", "The crystal's relaxation began in space group P6_3mc with 24 atoms in the primitive cell, and didn't keep that symmetry.", "Learned potentials relaxed some other structures of this formula and put them higher, and DFT didn't calculate them, so one may still be lower."]}}